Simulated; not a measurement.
{"formula": "MnPt5Ag2", "space_group": "I4/mmm", "property": "relaxed structure and formation energy", "method": {"name": "r²SCAN", "program": "our DFT code", "known_error": "On magnetic metals in our tests, it missed measured formation enthalpies by 0.08 eV per atom and volumes by 2% on average. Its competing phases and elements may have used any of our builds. Put on one zero, their energies agreed within 0.13 meV per atom in nine of ten, but about one magnetic run in fifty ended in another state."}, "notes": ["A learned potential took the relaxation's first steps, and DFT finished it. No distortion of lower symmetry was looked for, except any that an order of spins or orbitals brings, so the crystal may be unstable against one.", "The values with spin–orbit coupling rest on a further run, with no atom moved and the spins started along c. All the others leave it out. In our tests on six compounds, our DFT code and VASP differed by 0.01 eV per atom on average in the coupling's effect on the formation energy.", "The hull is built from a list of measured and predicted phases of these elements, in the same method. Most of those were relaxed by a learned potential and then loosely by DFT, which in a few left the potential's cell as it was.", "In our tests the cohesive energies of 22 transition metals missed by 0.4 eV per atom on average, and a compound carries its elements' errors in proportion.", "The states at the Fermi level are averaged over about 0.1 eV.", "A label such as Pt1 counts that element's sites, in the structure's order.", "The formation energy is relative to antiferromagnetic δ-Mn (lower in r²SCAN than its usual form), fcc Pt and fcc Ag.", "Our list of phases has no other structure of this formula, so none was compared.", "A non-collinear magnetic order, of which none was calculated, may be lower.", "r²SCAN can give a metal moments that are too large, or that the real one lacks, and can choose the wrong order."], "caution": "Some of these results are doubtful; see the notes after them.", "structure": {"cell": {"a": 3.946, "c": 16.026}, "sites": [["Mn", "2a", 0, 0, 0], ["Pt", "2b", 0, 0, 0.5], ["Pt", "8g", 0, 0.5, 0.1187], ["Ag", "4e", 0, 0, 0.2507]], "relaxed_in": "r²SCAN", "before_relaxation": {"source": "a calculated one from the Alexandria database", "space_group": "I4/mmm", "cell": {"a": 3.977, "c": 16.102}, "sites": [["Mn", "2a", 0, 0, 0], ["Pt", "2b", 0, 0, 0.5], ["Pt", "8g", 0, 0.5, 0.118], ["Ag", "4e", 0, 0, 0.2506]]}}, "values": {"formation_energy_eV_per_atom": -0.246, "energy_above_hull_meV_per_atom": 52, "cohesive_energy_eV_per_atom": 4.92, "band_gap_eV": 0.0, "states_at_fermi_level_per_eV_per_atom": 0.6, "unenhanced_sommerfeld_coefficient_mJ_per_K2_per_mol_of_atoms": 1.4, "density_g_per_cm3": 16.59, "volume_Å3_per_atom": 15.59, "magnetic_order": "ferromagnetic", "kind_of_order_is_decided_in_this_method": false, "net_moment_μB_per_formula_unit": 5.34, "formation_energy_with_spin_orbit_eV_per_atom": -0.226, "band_gap_with_spin_orbit_eV": 0.0, "states_at_fermi_level_with_spin_orbit_per_eV_per_atom": 0.65, "dimensions_of_bonding": 3, "is_polar": false, "nearest_neighbours_Å": {"Mn–Pt": 2.74, "Pt–Pt": 2.74, "Ag–Ag": 2.79}, "neighbours": {"Mn": "12 Pt (8 at 2.74 and 4 at 2.79 Å) [cuboctahedron]", "Pt1": "8 Pt at 2.74 Å and 4 Mn at 2.79 Å [cuboctahedron]", "Pt2": "2 Mn at 2.74 Å, 6 Pt (2 at 2.74 and 4 at 2.79 Å) and 4 Ag (2 at 2.88 and 2 at 2.89 Å) [cuboctahedron]", "Ag": "4 Ag at 2.79 Å and 8 Pt (4 at 2.88 and 4 at 2.89 Å) [cuboctahedron]"}, "shortest_distances_of_other_pairs_Å": {"Mn–Mn": 3.95}, "lowest_mixture_of_other_formulas": [{"formula": "PtAg", "space_group": "R-3m", "share_of_atoms": 0.5, "formation_energy_eV_per_atom": -0.082, "structure_is_from": "the Materials Project"}, {"formula": "MnPt3", "space_group": "Pm-3m", "share_of_atoms": 0.5, "formation_energy_eV_per_atom": -0.515, "structure_is_from": "the Materials Project"}], "energy_above_that_mixture_meV_per_atom": 52}, "notes_on_the_results": {"notes": ["The magnetic order is undecided, since the lowest states are too close to rank with confidence."]}, "run_times": {"relaxation_and_ground_state": ["The learned potential PET-OMat, first guess at the structure, which DFT may not use (8 atoms): 13 s on 4 vCPUs (AMD EPYC).", "Our DFT code, r²SCAN single point, 7 runs (8 atoms, spin-polarised): from 7 s (64 k-points) to 53 s (800 k-points) on 4 vCPUs, summing to 2.4 min.", "Our DFT code, r²SCAN single point, 8 runs (spin-polarised): from 11 s (16 atoms, 196 k-points, light settings) to 1.8 min (32 atoms, 288 k-points) on 16 vCPUs, summing to 4.6 min.", "Our DFT code, r²SCAN relaxation, 6 runs (spin-polarised): from 11 s (8 atoms, 400 k-points, 5 steps) to 88 s (16 atoms, 576 k-points, 4 steps) on 16 vCPUs, summing to 4.7 min.", "Our DFT code, r²SCAN single point with band energies (8 atoms, 1,152 k-points, bands at 157 k-points, spin-polarised): 17 s on 16 vCPUs (AMD EPYC).", "Our DFT code, r²SCAN single point with density of states (8 atoms, 144 k-points, 1,152-point k-mesh for the density of states, spin-polarised): 11 s on 16 vCPUs (AMD EPYC).", "Our DFT code, r²SCAN+SOC single point with density of states (8 atoms, 144 k-points, 1,152-point k-mesh for the density of states): 32 s on 16 vCPUs (AMD EPYC).", "Together these used 2.9 vCPU-hours."]}}